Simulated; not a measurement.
{"formula": "Ba2BiInO6", "space_group": "Fm-3m", "property": "shifts of the vibrations at Γ with pressure", "method": {"name": "harmonic modes at Γ, from force constants by perturbation theory in r²SCAN, in cells with 1% less and more volume, with the shape and atoms relaxed", "program": "The DFT code, with our own scripts for the modes and their slopes", "known_error": "In our tests on 14 insulators without moments, half of 62 measured slopes, all under 10 cm⁻¹ per GPa, were met within 0.4, and nine in ten within 1.1."}, "notes": ["A Grüneisen parameter is −d ln ν/d ln V, and a slope is that times the frequency over the bulk modulus, both at zero pressure and 0 K.", "A line whose frequency is imaginary or zero is given no shift.", "In our tests, two codes' Grüneisen parameters differed by up to 0.15 for lines above 170 cm⁻¹, and mostly by up to 0.4 for those from 90 to 150, and none under 90 was compared. For a line near 90 cm⁻¹ that pressure softens fast, they were −5.9 and −4.4.", "Polar modes are taken at their transverse frequencies.", "A negative frequency is an imaginary one.", "The k-points can move a metal's low modes far: in our tests a denser mesh raised one by half in one metal, and made a large imaginary one real in another.", "The vibrations are calculated without spin–orbit coupling, which can shift them with such heavy atoms.", "The remaining notes are on the crystal's structure and ground state.", "The ground state's two gaps alone don't show whether spin–orbit coupling has inverted the bands.", "The gap of an oxide of Zn, Cd, In or tetravalent Sn in r²SCAN is often half the real one."], "caution": "Some of these results are doubtful; see the notes after them.", "values": {"highest_mode_slope_cm-1_per_GPa": null, "highest_mode_gruneisen_parameter": null, "least_gruneisen_parameter_of_modes_from_50_cm-1": null, "modes": [{"frequency_cm-1": -107, "symmetry": "T1g", "allowed_in": "neither Raman nor infrared", "gruneisen_parameter": null, "slope_cm-1_per_GPa": null, "kinetic_energy_and_motion": "O 100%"}, {"frequency_cm-1": 96, "symmetry": "T2g", "allowed_in": "Raman", "gruneisen_parameter": null, "slope_cm-1_per_GPa": null, "kinetic_energy_and_motion": "Ba 98%"}, {"frequency_cm-1": 100, "symmetry": "T1u", "allowed_in": "infrared", "gruneisen_parameter": null, "slope_cm-1_per_GPa": null, "kinetic_energy_and_motion": "Ba 58%, O 19%, Bi 17%"}, {"frequency_cm-1": 171, "symmetry": "T2u", "allowed_in": "neither Raman nor infrared", "gruneisen_parameter": null, "slope_cm-1_per_GPa": null, "kinetic_energy_and_motion": "O 100%"}, {"frequency_cm-1": 190, "symmetry": "T1u", "allowed_in": "infrared", "gruneisen_parameter": null, "slope_cm-1_per_GPa": null, "kinetic_energy_and_motion": "O 53%, In 44%"}, {"frequency_cm-1": 232, "symmetry": "T1u", "allowed_in": "infrared", "gruneisen_parameter": null, "slope_cm-1_per_GPa": null, "kinetic_energy_and_motion": "Bi 49%, In 32%, O 19%"}, {"frequency_cm-1": 300, "symmetry": "T2g", "allowed_in": "Raman", "gruneisen_parameter": null, "slope_cm-1_per_GPa": null, "kinetic_energy_and_motion": "O 98%"}, {"frequency_cm-1": 450, "symmetry": "Eg", "allowed_in": "Raman", "gruneisen_parameter": null, "slope_cm-1_per_GPa": null, "kinetic_energy_and_motion": "O 100%; stretches Bi–O and In–O"}, {"frequency_cm-1": 586, "symmetry": "T1u", "allowed_in": "infrared", "gruneisen_parameter": null, "slope_cm-1_per_GPa": null, "kinetic_energy_and_motion": "O 95%; stretches Bi–O and In–O"}, {"frequency_cm-1": 697, "symmetry": "A1g", "allowed_in": "Raman", "gruneisen_parameter": null, "slope_cm-1_per_GPa": null, "kinetic_energy_and_motion": "O 100%; stretches Bi–O and In–O"}], "bulk_modulus_GPa": 130}, "structure": {"cell": {"a": 8.463}, "sites": [["Ba", "8c", 0.25, 0.25, 0.25], ["Bi", "4a", 0, 0, 0], ["In", "4b", 0.5, 0.5, 0.5], ["O", "24e", 0.247, 0, 0]], "relaxed_in": "r²SCAN", "starting_structure": "a calculated one from the Materials Cloud three-dimensional crystals database, as copied in the data set Massive Atomic Diversity"}, "ground_state": {"method": "r²SCAN", "program": "dft", "energy_above_hull_meV_per_atom": 0, "magnetic_order": "none"}, "notes_on_the_results": {"notes": ["An imaginary frequency means that in r²SCAN the crystal would distort along that vibration. Moving the atoms along the vibration at 107i cm⁻¹ would lower the space group to I4/m, R-3 or C2/m, or further, depending on how its components are combined.", "No shift counts as a value, since the structure is unstable as calculated.", "Its harmonic spectrum, by frozen waves, has a mode of 106i cm⁻¹ at Γ, so the crystal may distort at 0 K, and all of this is for the undistorted structure."]}, "run_times": {"this_property": ["r²SCAN relaxation in a fixed cell, 3 runs (10 atoms, 9×9×9 k-mesh): from 7 s (1 step) to 11 s (3 steps) on 16 vCPUs (Intel Xeon), summing to 27 s.", "r²SCAN DFPT Γ-point phonons with their ground state, 3 runs (10 atoms, 9×9×9 k-mesh): 3.3 to 8.6 min each on 16 vCPUs, summing to 20 min.", "Together these used 5.4 vCPU-hours."]}}